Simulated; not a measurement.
{"title": "Dissociative adsorption, on bare Rh(111): MoO₂Cl₂ dissociates at its bond to O", "sort": "dissociative adsorption", "process": "Steps of this sort occur in chemical vapour and atomic layer deposition. These molecules and this surface are one of many combinations that were calculated for comparison, and need not be a working process.", "equation": "MoO₂Cl₂ → MoOCl₂* + O*", "notation": "A star marks what is bound to the surface.", "surface": "bare Rh(111)", "molecules": ["MoO₂Cl₂, dichlorodioxomolybdenum"], "series": [{"series": "on several surfaces: MoO₂Cl₂ dissociates at its bond to O", "what_changes": "the surface", "here": "bare Rh(111)"}, {"series": "on bare Rh(111): MoO₂Cl₂ dissociates at its bond to L", "what_changes": "which ligand L reacts", "here": "O"}], "method": {"slab": "The slab was cut from the bulk crystal, with 4 atomic layers. The lowest 2 are held at the bulk's places. The cell has r²SCAN+rVV10's own lattice constants. For this record DFT relaxed all but the 32 held atoms of the slab's 64 (Rh₆₄), in a periodic cell of 10.71 by 10.71 Å at 120° (0.99 nm²) that is 22.5 Å high.", "dft": "Plane-wave PAW DFT in our DFT code, with a cutoff of 540 eV (around which the plane waves fade out), a 3×3 mesh of k-points centred on Γ, Gaussian smearing of 0.2 eV and a dipole correction. Each gas is one molecule in a box, at the same cutoff. Structures were converged on r²SCAN+rVV10's own forces, to 0.03 eV/Å unless a doubt says otherwise, by our optimiser, in which a learned potential only chooses the next point. Each energy is then a single point with a search for lower electronic states, magnetic ones included. That search keeps the metal's magnetic order. The values in rev-vdW-DF2 and RPBE are such single points on r²SCAN+rVV10's structures, and not those methods' own minima or saddles. RPBE has no dispersion term, so can put a state that dispersion binds, as it does a large adsorbed molecule, far too high.", "search": "Paths were searched with the potential PET-MAD (PET-MAD-S 1.6, learned from r²SCAN without spin), with D3(BJ) added. From 6 choices of reacting atoms it relaxed 335 poses with the bonds half made, tried to climb from 51 of them to saddles, and drove the bonds from 30 other starts, and found 39 paths, repeats included. The choices were of these sorts: over one Rh atom; with the molecule's Mo brought to a Rh atom bonded to nine Rh, and its O to a Rh atom bonded to nine Rh; with only the ligand brought to a Rh atom bonded to nine Rh. A second learned potential made 168 further searches for saddles and relaxed 200 poses of the adsorbed gas. 11 of the lowest paths were then tried in DFT. A path, or another reaction altogether, may exist.", "zero_point_terms": "They are harmonic, from the vibrations of 7 atoms at and around the reacting bonds, with all the others held. Each is for r²SCAN+rVV10's own states, and needn't suit a method whose value is between others.", "warnings": "The optimiser's points go through the program's interface for dynamics, which can warn of a trajectory's energy whenever the search jumps to an unrelated structure. A real change of electronic state at a given structure shows against its single point, and is then listed as a doubt."}, "known_errors": ["This sort of step missed our check against measurements. Against 10 barriers from the gas to the dissociation of H₂, CH₄ and NH₃ on elemental metals, derived from experiments, r²SCAN+rVV10 was off by 0.34 eV on average (55% of their mean size), and too low in 9. Of 24 differences over 0.3 eV between those cases, r²SCAN+rVV10 had the right sign in 24, and was off by 0.26 eV (35%) on average. Most of the references are for a rigid face, where ours relaxes. That of H₂ on Ru is on the way in from the gas, where ours is a later saddle. No precursor was checked.", "In 97 random steps of this kind, searched with one potential, a second search with twice the tries found a path more than 0.1 eV lower, or one with no barrier, in 16, where barriers averaged 0.9 eV. Three slower ones hadn't ended, and neither search can find a mechanism that wasn't among its routes.", "On our structures, mostly of non-metals, VASP's single points repeated 133 of r²SCAN+rVV10's barriers to 0.008 eV on average (1% of their mean size), and 159 reaction energies to 0.012 eV (1%). A finer k-mesh moved such values by under 0.01 eV on average (under 1%), and by 0.17 eV at most.", "Energies are electronic ones, extrapolated to no smearing, with no zero-point, thermal or entropy terms and no spin–orbit coupling. They hold for this slab and coverage, and the slab's size wasn't varied for this case."], "doubts": ["Some of these results are doubtful; see the notes after them."], "reacting_bonds": {"where_the_product's_search_began": "with the molecule's Mo brought to a Rh atom bonded to nine Rh, and its O to a Rh atom bonded to nine Rh", "bonds_to_break": ["Mo65–O66"], "pairs_that_the_search_drew_together": ["Mo65–Rh55", "O66–Rh56"]}, "outcome": "No path for this step was found, so the barrier is unknown. One search ended thus: “The search hadn't ended after 318 DFT calculations.” The product is the lowest that a separate search with the potential found, relaxed by DFT.", "values": [{"quantity": "barrier", "definition": "No path was found.", "eV": null}, {"quantity": "reaction energy", "definition": "The energy of the surface after the step less that of the reactants apart. It's negative where the step releases energy.", "eV": {"r²SCAN+rVV10": -1.99, "rev-vdW-DF2": -1.47, "RPBE": 0.29}, "agreement": "The slab's 2 methods with dispersion agree on the sign, and span 0.52 eV, or 26% of r²SCAN+rVV10's value. RPBE, without dispersion, has the opposite sign to r²SCAN+rVV10.", "zero_point_term_to_add_eV": {"r²SCAN+rVV10": -0.01}}], "notes": ["In rev-vdW-DF2 the atoms' moments differ much from r²SCAN+rVV10's in the surface before the step and the surface after the step.", "In RPBE the atoms' moments differ much from r²SCAN+rVV10's in the surface before the step and the surface after the step."], "states": {"about": "All of these are r²SCAN+rVV10's, unless a key names another method. An atom's number is its place in the cell, and a bonded neighbour is any atom within about 1.3 times the sum of the covalent radii, which at a saddle can be a mere contact. Energies count from the surface before the step, with any arriving gas far away. Atoms' moments are Hirshfeld's. Where a molecule has no bound empty level, its LUMO is a state of its box. A d band's centre is taken from 10 eV below the Fermi level to 5 eV above. The dipole is the whole cell's, and is positive where its positive end is on top.", "in_order": [{"state": "the surface before the step", "is": "a minimum", "bonded_neighbours_Å": {"Rh55": "9 Rh at 2.66 to 2.68", "Rh56": "9 Rh at 2.66 to 2.68"}, "bader_charges_e": {"Rh55": -0.05, "Rh56": -0.05}, "moments_muB": {"cell": 0.5, "Rh55": -0.46, "Rh56": -0.46}, "work_function_eV": 5.22, "d_band_centres_from_the_fermi_level_eV": {"Rh55": -1.95, "Rh56": -1.95}, "cell's_moment_by_method_muB": {"r²SCAN+rVV10": 0.5, "rev-vdW-DF2": 0.0, "RPBE": 0.0}, "dipole_e_Å": 0.01}, {"state": "the arriving gas", "is": "a molecule of MoO₂Cl₂", "lengths_Å": {"Mo65–O66": 1.68}, "bonded_neighbours_Å": {"Mo65": "O66 1.68, O67 1.68, Cl69 2.25, Cl68 2.25", "O66": "Mo65 1.68"}, "bader_charges_e": {"Mo65": 2.46, "O66": -0.75}, "homo_lumo_gap_eV": {"r²SCAN+rVV10": 4.18}}, {"state": "the surface after the step", "is": "a minimum", "energy_eV": -1.99, "lengths_Å": {"Mo65–O66": 3.68, "Mo65–Rh55": 2.8, "O66–Rh56": 1.97}, "bonded_neighbours_Å": {"Rh55": "O66 1.99, 9 Rh at 2.66 to 2.84, Mo65 2.80", "Rh56": "O66 1.97, 9 Rh at 2.65 to 2.75", "Mo65": "O67 1.67, Rh54 2.38, Rh55 2.80, Rh59 2.83, Cl68 2.41, Cl69 2.42", "O66": "Rh56 1.97, Rh51 1.97, Rh55 1.99"}, "bader_charges_e": {"Rh55": 0.11, "Rh56": 0.2, "Mo65": 1.77, "O66": -0.78, "sum over the atoms from the gas": -0.8}, "moments_muB": {"cell": 2.14, "Rh55": -0.08, "Rh56": -0.19, "Mo65": 0.65, "O66": 0.0}, "work_function_eV": 5.47, "cell's_moment_by_method_muB": {"r²SCAN+rVV10": 2.1, "rev-vdW-DF2": 0.0, "RPBE": 0.3}, "dipole_e_Å": -0.14, "other_bonds_since_the_reactants": "Rh51–O66, Rh54–Mo65, Rh55–O66, Rh58–Cl69, Rh59–Mo65 and Rh59–Cl68 formed"}]}, "structures": {"about": "Positions in Å of the reacting groups and the atoms that hold them, with the vacuum along +z. The slab is periodic in its plane, so two bonded atoms may be printed a cell apart. The minima and saddles are r²SCAN+rVV10's.", "the surface before the step": "Rh51 2.68 1.55 12.50; Rh54 6.70 -0.77 12.50; Rh55 5.36 1.55 12.50; Rh56 4.02 3.87 12.50; Rh58 9.37 -0.77 12.50; Rh59 8.04 1.55 12.50", "the surface after the step": "Rh51 2.66 1.53 12.58; Rh54 6.65 -0.82 12.51; Rh55 5.39 1.52 12.66; Rh56 4.02 3.88 12.57; Rh58 9.39 -0.79 12.59; Rh59 8.05 1.62 12.56; Mo65 6.82 0.17 14.66; O66 3.97 2.35 13.80; O67 5.56 -0.22 15.69; Cl68 7.98 2.26 14.93; Cl69 8.93 -0.97 14.98"}, "notes_on_the_results": {"doubts": ["In r²SCAN+rVV10 this slab is slightly lower with weak magnetic moments, which are probably an artefact of the functional.", "One of the potential's lowest adsorbed complexes reacted as DFT relaxed it, by this step or another, so there may be a way with no barrier, or a deeper well before the saddle."]}, "run_times": ["search for the step's paths with the learned potential PET-MAD and D3(BJ), 2 runs (69 atoms): 2,681 to 3,825 s each on 16 vCPUs (AMD EPYC, Intel Xeon).", "first guesses at the step's saddles with the learned potential PET-MAD and D3(BJ), 2 runs (69 atoms): 244 to 296 s each on 16 vCPUs (AMD EPYC, Intel Xeon).", "searches for saddles and their ends with a learned potential, and not DFT, 6 runs (69 atoms): 26 to 141 s each on one shared H100.", "turning groups about their bonds, with no energies, 2 runs: 2 s each on 4 vCPUs (AMD EPYC, Intel Xeon).", "relaxations with a learned potential, and not DFT, 3 runs (69 atoms): 35 to 40 s each on one shared H100.", "checks of the proposed structures with the learned potential PET-MAD and D3(BJ), 3 runs (69 atoms): 14 to 82 s each on 8 vCPUs (AMD EPYC, Intel Xeon).", "r²SCAN+rVV10 relaxation in our DFT code, with the learned potential PET-MAD choosing the steps, 13 runs (64 to 69 atoms): 102 to 3,994 s each on 16 vCPUs (AMD EPYC, Intel Xeon).", "r²SCAN+rVV10 single point in our DFT code, with a search for lower electronic states, 13 runs (64 to 69 atoms): 379 to 1,886 s each on 16 vCPUs (AMD EPYC, AMD EPYC 9755, Intel Xeon, Intel Xeon 6975P-C).", "r²SCAN+rVV10 relaxation of a molecule in our DFT code, with the learned potential PET-MAD choosing the steps (5 atoms): 17 s on 8 vCPUs (AMD EPYC).", "r²SCAN+rVV10 single point of a molecule in our DFT code, with a search for lower electronic states (5 atoms): 25 s on 8 vCPUs (AMD EPYC).", "r²SCAN+rVV10 search for saddles and their ends in our DFT code, with the learned potential PET-MAD choosing the steps, 2 runs (69 atoms): 54,042 to 54,101 s each on 16 vCPUs (AMD EPYC, Intel Xeon).", "search for the lowest product with the learned potential PET-MAD and D3(BJ) (69 atoms): 261 s on 16 vCPUs (AMD EPYC).", "rev-vdW-DF2 single point of a molecule in our DFT code, with a search for lower electronic states (5 atoms): 18 s on 8 vCPUs (AMD EPYC).", "RPBE single point of a molecule in our DFT code, with a search for lower electronic states (5 atoms): 9 s on 8 vCPUs (AMD EPYC).", "rev-vdW-DF2 single point in our DFT code, with a search for lower electronic states, 4 runs (64 to 69 atoms): 347 to 601 s each on 16 vCPUs (AMD EPYC 9755, Intel Xeon, Intel Xeon 6975P-C).", "RPBE single point in our DFT code, with a search for lower electronic states, 4 runs (64 to 69 atoms): 299 to 488 s each on 16 vCPUs (AMD EPYC, AMD EPYC 9755, Intel Xeon).", "r²SCAN+rVV10 force constants by finite differences in our DFT code, 4 runs (64 to 69 atoms): 1,193 to 7,037 s each on 16 vCPUs (AMD EPYC, Intel Xeon, Intel Xeon 6975P-C).", "r²SCAN+rVV10 force constants by finite differences in our DFT code (5 atoms): 70 s on 8 vCPUs (AMD EPYC)."]}